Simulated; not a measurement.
{"formula": "VO", "space_group": "Pmmn", "property": "an error bar on a formation energy", "method": {"name": "BEEF-vdW's ensemble, starting from the crystal as relaxed in r²SCAN+U (U = 1 eV on V)", "program": "VASP 6.6.1", "settings": {"compare": "elements"}, "run_in": "BEEF-vdW", "as_run": ["Energies in BEEF-vdW, by VASP. Each spread is one standard deviation over its ensemble of functionals, with the structures and densities held.", "The crystal was relaxed again in BEEF-vdW, from its ground state's magnetic order, and its volume fell by 1.1%."], "by_quantity": ["formation energy: BEEF-vdW, with its ensemble's spread"], "in_general": "The crystal, its elements and competing phases are relaxed in BEEF-vdW, a trained functional with an ensemble of variants (Wellendorff et al., 2012). Of our 124 nonmagnetic compounds, 65% had a measured enthalpy within one spread. BEEF-vdW's formation enthalpies were 0.18 eV per atom too shallow for insulators, 0.12 for carbides, nitrides and borides, and about right for intermetallics. The spread misses errors that all variants share, as in NiO. VASP gives the energies, their parts, forces and stresses, and ASE makes the ensemble's members from the parts. Our own scripts step the structures to their minima, take differences between phases, and work out the members' spread and shares.", "caveats": ["Real VO has many of both its V and its O sites empty. This is the ideal structure, with none empty."]}, "notes": ["Energies in BEEF-vdW, by VASP. Each spread is one standard deviation over its ensemble of functionals, with the structures and densities held.", "It wasn't set against any competing phase.", "BEEF-vdW is run without the Hubbard U that the ground state had on V, so a partly filled shell's gap may shrink or close.", "All the ensemble's functionals are GGAs, so its spread leaves out what a U or exact exchange would do to d or f electrons with moments. Our 124 test compounds had no moments."], "values": {"formation_energy_in_BEEF-vdW_in_eV_per_atom": -1.728, "spread_of_the_formation_energy_over_BEEF-vdW's_ensemble_in_eV_per_atom": 0.362}, "structure": {"origin_choice": 2, "cell": {"a": 3.149, "b": 4.299, "c": 2.958}, "sites": [["V", "2a", 0.25, 0.25, 0.2146], ["O", "2b", 0.25, 0.75, 0.2819]], "relaxed_in": "r²SCAN+U (U = 1 eV on V)", "starting_structure": "a calculated one from the Materials Project"}, "notes_on_the_results": {"notes": ["The crystal was relaxed again in BEEF-vdW, from its ground state's magnetic order, and its volume fell by 1.1%.", "Formation energy: −1.728 eV per atom, with a spread of 0.362, from bcc V (space group Im-3m) and O₂ molecules."], "on_the_method": {"uncertainty_of_the_calculation": {"formation energy": "0.36 eV per atom"}}}, "run_times": {"this_calculation": ["VASP, BEEF-vdW single point, 3 runs (8 atoms, spin-polarised): from 50 s (72 k-points, light settings) to 1.9 min (256 k-points) on 16 vCPUs (AMD EPYC), summing to 4.3 min.", "The learned potential PET-OMat, finite-difference Hessian to precondition DFT's relaxation, 2 runs (8 atoms): 6 to 10 s each on 4 vCPUs.", "VASP, BEEF-vdW relaxation, 2 runs (8 atoms, spin-polarised): 4.5 min (240 k-points, 3 steps) and 5.0 min (120 k-points, 5 steps) on 16 vCPUs (AMD EPYC).", "VASP, BEEF-vdW single point with its error ensemble, 3 runs: from 22 s (1 atom, 20×20×20 k-mesh) to 4.4 min (2 atoms, 1 k-point, spin-polarised) on 16 vCPUs, summing to 6.1 min.", "Together these used 5.3 vCPU-hours."]}}